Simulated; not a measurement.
{"formula": "Cs5SbO", "space_group": "Immm", "property": "Bader charges", "method": {"name": "r²SCAN+rVV10, with Bader's analysis of the density", "program": "our DFT code", "known_error": "In our tests on over 100 crystals, our DFT code's and VASP's mean charges of an element differed by 0.01 e in the median, and by about 0.3 e at most, in perchlorates, where our DFT code's match a calculation with all the electrons."}, "notes": ["Sites are numbered by element in the order of the structure's list, and are given only where an element's atoms differ by 0.05 e or more.", "A Bader charge is not an oxidation state: in a salt it's usually smaller, and in an alloy it also counts how the atoms share the space.", "Our own script averages the atoms' charges, and gives any maximum of the density on a bond between two like atoms of a non-metal or metalloid to those atoms.", "The values leave out spin–orbit coupling.", "The remaining notes are on the crystal's structure and ground state.", "Without spin–orbit coupling, a narrow gap in r²SCAN+rVV10 of a compound of Sb, Te, Hg or Tl can be too wide as well as too narrow."], "caution": "The crystal's structure or ground state is in some doubt; see the notes after the results.", "values": {"mean_charges_e": {"Cs": 0.66, "Sb": -1.89, "O": -1.43}, "charges_of_unlike_sites_e": {"Cs1": 0.7, "Cs2": 0.65}, "mean_basin_volumes_Å3": {"Cs": 40.4, "Sb": 71.1, "O": 18.6}}, "structure": {"cell": {"a": 6.262, "b": 8.028, "c": 11.598}, "sites": [["Cs", "2a", 0, 0, 0], ["Cs", "8l", 0, 0.2478, 0.3445], ["Sb", "2d", 0.5, 0, 0.5], ["O", "2b", 0, 0.5, 0.5]], "relaxed_in": "r²SCAN+rVV10", "starting_structure": "a calculated one from the Alexandria database"}, "ground_state": {"method": "r²SCAN+rVV10", "program": "our DFT code", "energy_above_hull_meV_per_atom": 14, "magnetic_order": "none"}, "notes_on_the_results": {"notes": ["The remaining notes are on the crystal's structure and ground state.", "The crystal's strongest bonds, judged by their lengths, formed layers before its relaxation, and now form a three-dimensional network."]}, "run_times": {"this_property": ["Our DFT code, r²SCAN+rVV10 single point with Bader charges (7 atoms, 144 k-points): 41 s on 4 vCPUs (Intel Xeon)."]}}